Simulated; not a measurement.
{"formula": "MoO3", "space_group": "P4/nmm", "property": "relaxed structure and formation energy", "method": {"name": "r²SCAN", "program": "dft", "known_error": "On oxides and halides in our tests, it missed measured formation enthalpies by 0.07 eV per atom and volumes by 1% on average. Its competing phases and elements may have used any of our builds. Put on one zero, their energies agreed within 0.13 meV per atom in nine of ten, but about one magnetic run in fifty ended in another state."}, "notes": ["The hull is built from a list of measured and predicted phases of these elements, in the same method. Most of those were relaxed by a learned potential and then loosely by DFT, which in a few left the potential's cell as it was.", "In our tests the cohesive energies of 22 transition metals missed by 0.4 eV per atom on average, and a compound carries its elements' errors in proportion.", "A label such as O1 counts that element's sites, in the structure's order.", "The formation energy is relative to bcc Mo and O₂ molecules."], "caution": "Some of these results are doubtful; see the notes after them.", "structure": {"origin_choice": 2, "cell": {"a": 5.25, "c": 4.126}, "sites": [["Mo", "2c", 0.25, 0.25, 0.0866], ["O", "2c", 0.25, 0.25, 0.4979], ["O", "4d", 0, 0, 0]], "relaxed_in": "r²SCAN", "before_relaxation": {"source": "a calculated one from the Alexandria database", "space_group": "P4/nmm", "origin_choice": 2, "cell": {"a": 5.351, "c": 4.158}, "sites": [["Mo", "2c", 0.25, 0.25, 0.0792], ["O", "2c", 0.25, 0.25, 0.4963], ["O", "4d", 0, 0, 0]]}}, "values": {"formation_energy_eV_per_atom": -2.04, "energy_above_hull_meV_per_atom": 29, "cohesive_energy_eV_per_atom": 5.58, "band_gap_eV": 0.12, "gap_is_direct": true, "least_direct_gap_eV": 0.12, "density_g_per_cm3": 4.2, "volume_Å3_per_atom": 14.21, "magnetic_order": "none", "dimensions_of_bonding": 3, "is_polar": false, "nearest_neighbours_Å": {"Mo–O": 1.7}, "neighbours": {"Mo": "6 O (1 at 1.70, 4 at 1.89 and 1 at 2.43 Å)", "O1": "2 Mo at 1.70 and 2.43 Å (180° apart)", "O2": "2 Mo at 1.89 Å (180° apart)"}, "shortest_distances_of_other_pairs_Å": {"Mo–Mo": 3.78}, "lowest_mixture_of_other_formulas": [{"formula": "Mo9O26", "space_group": "P2/c", "share_of_atoms": 0.972, "formation_energy_eV_per_atom": -2.093, "structure_is_from": "the Materials Project"}, {"formula": "O2", "space_group": "C2/m", "share_of_atoms": 0.028, "formation_energy_eV_per_atom": -0.028, "structure_is_from": "the Materials Project"}], "energy_above_that_mixture_meV_per_atom": -4}, "measured": ["Measured on MoO3 (Pnma): band gap 2.9 eV.", "Measured on MoO3 (orthorhombic layered, Pnma): band gap 3.0 eV.", "Measured on MoO3 (Pnma): band gap 2.8 eV (powder, diffuse reflectance).", "Measured on MoO3 (rhombic, Pnma): cohesive energy 5.5367 eV per atom (0 K).", "Measured on MoO3 (orthorhombic, Pnma): cohesive energy 2136 kJ/mol (atomization energy at 0 K).", "Measured on MoO3 (molybdite, Pnma): density 4.71 g/cm³ (299 K, X-ray density).", "Measured on MoO3 (Pnma): density 4.69 g/cm³ (298 K).", "Measured on MoO3 (Pnma): density 4.7 g/cm³ (298 K).", "Measured on MoO3 (Pnma): formation enthalpy -745.3 kJ/mol (298 K, Kubaschewski thermochemical tables).", "Measured on MoO3 (molybdite, Pnma): formation enthalpy -745.2 kJ/mol (298 K).", "Measured on MoO3 (MoO3 type, Pnma): formation enthalpy -745.6 kJ/mol (298 K).", "Measured on MoO3 (orthorhombic alpha-MoO3, Pnma): smallest direct gap 3.2 eV (nanostructure, diffuse reflectance spectroscopy).", "Measured on MoO3 (Pnma): volume 12.69 Å³/atom (diffraction).", "Measured on MoO3 (Pnma): volume 12.68 Å³/atom (293 K, diffraction)."], "notes_on_the_results": {"notes": ["A learned potential took the relaxation's first steps, and DFT finished it. Its relaxation looked for no distortion of lower symmetry, except any that an order of spins or orbitals brings. A separate calculation of its harmonic phonons, in the same method, gave an imaginary mode. That may mean that the crystal would distort at 0 K. These values are for the structure as given.", "With a gap as narrow as this crystal's, r²SCAN can put the wrong valley lowest, as it does in Ge.", "Through its 6 O, Mo shares corners with 6 Mo (Mo–O–Mo 180°).", "The strongest bonds, judged by their lengths, form a three-dimensional network, which would be layers without the Mo–O bonds of 2.43 Å or more.", "The crystal lies 29 meV per atom above another structure of this formula, one from the Materials Project in space group P2_1/c. That structure has a formation energy of −2.069 eV per atom and 13.4 Å³ per atom, and is listed with 32 atoms in its primitive cell. On its own mesh of k-points, that structure's gap is 2.0 eV in r²SCAN.", "Another structure of this formula, a measured one (COD 9014987) in space group Pnma, lies 1 meV per atom below the crystal, which counts as a tie, and its volume is about 8% smaller.", "No moments survive from a start with parallel spins.", "The band gap is direct, at Z.", "In r²SCAN, a gap as narrow as this crystal's is often half the real one, or less."]}, "run_times": {"relaxation_and_ground_state": ["The learned potential PET-MAD, first guess at the structure, which DFT may not use (8 atoms): 13 s on 4 vCPUs (AMD EPYC).", "r²SCAN single point, 5 runs (8 atoms): from 4 s (96 k-points, light settings) to 8 s (384 k-points) on 4 vCPUs (AMD EPYC), summing to 29 s.", "r²SCAN relaxation (8 atoms, 160 k-points, 6 steps): 10 s on 4 vCPUs (AMD EPYC).", "r²SCAN single point with band energies, 6 runs (8 atoms, 180 k-points): from 5 s (bands at 12 k-points) to 11 s (bands at 118 k-points) on 4 vCPUs (AMD EPYC), summing to 42 s.", "Together these used 6.3 vCPU-minutes."]}}